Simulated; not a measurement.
{"formula": "Ta2PdSe2S4", "space_group": "C2/m", "property": "plasma frequency and Fermi velocity", "method": {"name": "r²SCAN+rVV10", "program": "The DFT code and BoltzTraP2 26.3.1", "known_error": "In our tests on 28 metals, its plasma frequencies missed the measured ones by 13% in the median and were mostly too high, most of all in the magnets Fe and FeSn, at 1.7 and 2.6 times the measured."}, "notes": ["BoltzTraP2 interpolated the bands from 908 irreducible k-points. The sums over the Fermi surface are at 300 K, without spin–orbit coupling. The plasma frequency is Drude's, unscreened. All electrons are taken to have one mean free path λ, which isn't calculated. Correlations that make electrons heavier are left out."], "caution": "Some of these results are doubtful; see the notes after them.", "structure": {"cell": {"a": 12.258, "b": 3.327, "c": 10.429, "beta": 118.7}, "sites": [["Pd", "2a", 0, 0, 0], ["Ta", "4i", 0.3116, 0, 0.7005], ["Se", "4i", 0.2283, 0, 0.1337], ["S", "4i", 0.0183, 0, 0.234], ["S", "4i", 0.3398, 0, 0.4681]], "relaxed_in": "r²SCAN+rVV10", "starting_structure": "a calculated one from the Open Quantum Materials Database"}, "values": {"plasma_frequency_eV": 0.51, "rms_fermi_velocity_1e5_m_per_s": 2.36, "resistivity_times_mean_free_path_1e-16_ohm_m2": 516, "lowest_plasma_frequency_eV": 0.16, "highest_plasma_frequency_eV": 0.81, "resistivity_times_mean_free_path_along_best_axis_1e-16_ohm_m2": 216, "resistivity_times_mean_free_path_along_worst_axis_1e-16_ohm_m2": null}, "ground_state": {"method": "r²SCAN+rVV10", "program": "dft", "energy_above_hull_meV_per_atom": 12, "magnetic_order": "none"}, "notes_on_the_results": {"notes": ["The plasma frequency is 0.81 eV along b, 0.29 at 9° from the normal to the ab plane and 0.16 at 9° from a, with a root mean square of 0.51. On their own k-mesh, these sums have 0.037 states per eV and atom at the Fermi level.", "The resistivity times λ is 216 × 10⁻¹⁶ Ω m² along b, 1100 at 8° from the normal to the ab plane and 3700 at 8° from a, with a harmonic mean of 516. A product of over 999 isn't given as a value, since it is only rough, and the k-mesh's noise can make it far too low.", "A plasma frequency under 0.2 eV may be mostly the k-mesh's noise.", "In this method it has few carriers, whose number rests on a slight overlap of the bands, so these figures are only rough.", "The remaining notes are on the crystal's structure and ground state.", "The crystal lies 12 meV per atom above another structure of this formula, one from OQMD in space group C2/m too but with its atoms arranged differently.", "The ground state's bands, in r²SCAN+rVV10, touch or overlap only slightly, and that functional can close a real gap."]}, "run_times": {"this_property": ["r²SCAN+rVV10 single point with band energies, 5 runs (9 atoms, 240 k-points): from 7 s to 16 s (both of those: bands at 320 k-points) on 16 vCPUs, summing to 62 s.", "BoltzTraP2, band interpolation and Boltzmann transport, 3 runs (9 atoms, 3 bands): from 2 s (125 irreducible k-points) to 4 s (908 irreducible k-points) on 4 vCPUs (Intel Xeon), summing to 8 s.", "Together these used 17 vCPU-minutes."]}}